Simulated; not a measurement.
{"formula": "NaLi2BeF6", "space_group": "C2/c", "property": "effective masses", "method": {"name": "r²SCAN without spin–orbit coupling or phonons, as the bare bands' conductivity masses, averaged over each edge's carriers at 300 K", "program": "The DFT code and BoltzTraP2 26.3.1"}, "notes": ["A carrier's mass is the harmonic mean over directions.", "The distance to the next band is the least at one k-point, among the states within 0.1 eV of the edge.", "A density-of-states mass is that of one band with both spins which would hold as many carriers.", "The moments are held in their order, which a real crystal may have lost at 300 K. Another order, even of nearly the same energy, can halve or double a heavy mass.", "Values are capped at 50 mₑ. A heavier mass is only rough, and the interpolation's noise can make it far too light.", "Coordinates of k are in the reciprocal axes of the conventional cell.", "The remaining notes are on the crystal's structure and ground state.", "Where the moments lie on non-metals, the gap in r²SCAN can be far narrower than a hybrid functional's.", "r²SCAN can choose the wrong magnetic order, or give one to a crystal that really has none."], "caution": "Some of these results are doubtful; see the notes after them.", "values": {"electron_mass_mₑ": "over 50", "electron_masses_by_direction_mₑ": {"at 3° from the normal to the bc plane": "over 50", "at 3° from c": "over 50", "along b": "over 50"}, "electron_density_of_states_mass_mₑ": 30, "effective_density_of_conduction_states_at_300_K_per_cm3": 4.1e+21, "conduction_bottom_at": "Γ", "distance_to_the_next_conduction_band_of_its_spin_eV": 0.0, "distance_to_the_conduction_bottom_of_the_other_spin_eV": "over 5", "hole_mass_mₑ": 22, "hole_masses_by_direction_mₑ": {"at 4° from the normal to the bc plane": 14, "along b": 25, "at 4° from c": 44}, "hole_density_of_states_mass_mₑ": 16, "effective_density_of_valence_states_at_300_K_per_cm3": 1.6e+21, "valence_top_at": "near k = (0.21, 1, −0.22)", "distance_to_the_next_valence_band_of_its_spin_eV": 0.0, "distance_to_the_valence_top_of_the_other_spin_eV": 0.03}, "structure": {"cell": {"a": 9.144, "b": 10.626, "c": 5.657, "beta": 117.67}, "sites": [["Na", "4e", 0, 0.1098, 0.25], ["Li", "8f", 0.1446, 0.4026, 0.1192], ["Be", "4e", 0, 0.8347, 0.25], ["F", "8f", 0.0829, 0.242, 1.0092], ["F", "8f", 0.1061, 0.4478, 0.4097], ["F", "8f", 0.1265, 0.077, 0.7168]], "relaxed_in": "r²SCAN", "starting_structure": "a calculated one from the Alexandria database"}, "ground_state": {"method": "r²SCAN", "program": "dft", "energy_above_hull_meV_per_atom": 53, "magnetic_order": "ferromagnetic", "kind_of_order_is_decided_in_this_method": false}, "notes_on_the_results": {"notes": ["Electrons, whose edge lies at Γ: 210 mₑ at 3° from the normal to the bc plane, 450 at 3° from c and 880 along b, with a harmonic mean of 370. Their density-of-states mass, that of one band with both spins which would hold as many carriers as all their valleys do, is 29.8 mₑ. At the edge's own wavevector, the next band of its spin lies 0.04 eV higher. Among the states within 0.1 eV of the edge, that vertical distance falls to zero. The other spin's edge lies about 6.03 eV higher.", "The gap of these bands, 2.13 eV, is well under HSE06's, 4.00, so their edges may be other states than the real ones, or have other shapes.", "The remaining notes are on the crystal's structure and ground state.", "The magnetic order is undecided, since the lowest states are too close to rank with confidence."], "on_the_method": {"known_error": "We have no test on magnets or on bands as narrow as its electrons' and holes', whose masses depend strongly on the functional, and whose real carriers often hop as small polarons."}}, "run_times": {"this_property": ["r²SCAN single point with band energies, 5 runs (20 atoms, 168 k-points, spin-polarised): from 13 s (bands at 1 k-point) to 64 s (bands at 320 k-points) on 16 vCPUs (Intel Xeon), summing to 2.8 min.", "BoltzTraP2, band interpolation and Boltzmann transport (20 atoms, 19 bands, 215 irreducible k-points): 8 s on 4 vCPUs (AMD EPYC).", "Together these used 46 vCPU-minutes."]}}